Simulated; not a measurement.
{"formula": "Ba3In7Ga4", "space_group": "C2/m", "property": "Bader charges", "method": {"name": "r²SCAN, with Bader's analysis of the density", "program": "our DFT code", "known_error": "In our tests on over 100 crystals, our DFT code's and VASP's mean charges of an element differed by 0.01 e in the median, and by about 0.3 e at most, in perchlorates, where our DFT code's match a calculation with all the electrons."}, "notes": ["Sites are numbered by element in the order of the structure's list, and are given only where an element's atoms differ by 0.05 e or more.", "A Bader charge is not an oxidation state: in a salt it's usually smaller, and in an alloy it also counts how the atoms share the space.", "Our own script averages the atoms' charges, and gives any maximum of the density on a bond between two like atoms of a non-metal or metalloid to those atoms.", "Electrons between the atoms, as in an electride, count as an atom's unless the density has a maximum there."], "values": {"mean_charges_e": {"Ba": 1.18, "In": -0.22, "Ga": -0.5}, "charges_of_unlike_sites_e": {"In1": -0.17, "In2": -0.21, "In3": -0.28, "In4": -0.19, "Ga1": -0.47, "Ga2": -0.54}, "mean_basin_volumes_Å3": {"Ba": 27.7, "In": 28.5, "Ga": 25.3}}, "structure": {"cell": {"a": 18.091, "b": 4.819, "c": 10.862, "beta": 125.82}, "sites": [["Ba", "2a", 0, 0, 0], ["Ba", "4i", 0.3147, 0, 0.3052], ["In", "2c", 0, 0, 0.5], ["In", "4i", 0.1615, 0, 0.4288], ["In", "4i", 0.333, 0, 0.9698], ["In", "4i", 0.4941, 0, 0.7072], ["Ga", "4i", 0.1458, 0, 0.873], ["Ga", "4i", 0.3411, 0, 0.7186]], "relaxed_in": "r²SCAN", "starting_structure": "a calculated one from the Alexandria database"}, "ground_state": {"method": "r²SCAN", "program": "our DFT code", "energy_above_hull_meV_per_atom": 77, "magnetic_order": "none"}, "run_times": {"this_property": ["Our DFT code, r²SCAN single point with Bader charges (14 atoms, 240 k-points): 29 s on 16 vCPUs (Intel Xeon)."]}}